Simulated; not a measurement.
{"formula": "MnNi9Ge2", "space_group": "P4/mmm", "property": "electric field gradients and quadrupole couplings", "method": {"name": "r²SCAN", "program": "our DFT code", "known_error": "In our tests on 74 crystals, none a known magnet or with a U, 83 quadrupole couplings lay typically 10% from the measured ones, but small ones can be far off, and in four salts with nearly degenerate d orbitals Fe's Mössbauer splittings were mostly 1.6 to 3 times too large."}, "notes": ["The gradients are for atoms at rest. Vzz is the tensor's principal value of largest size. A coupling is the size of eQVzz/h, for the isotope's tabulated quadrupole moment Q (Stone, IAEA, INDC(NDS)-0833, 2021). A site's number counts its element's sites in the structure's order.", "The gradient at Ni1, Ni2, Ni3 and Ni4 is less sure than the known error says. In our repeats of gradients over 0.3 × 10²¹ V/m² that passed our other checks, our DFT code's and VASP's sizes differed by over a quarter at 17 of 48 sites of Ni and 12 of 44 of Ir, against 4% of all others.", "The gradients are those of the magnetic state, whose order, uneven filling of the orbitals or slight distortion can give a site a gradient or an asymmetry that the structure's symmetry forbids. Where it makes a site's atoms differ, the largest is given. An NQR line leaves out the hyperfine field of that order, which would split it.", "The remaining notes are on the crystal's structure and ground state.", "r²SCAN can give a metal moments that are too large, or that the real one lacks, and can choose the wrong order."], "caution": "Some of these results are doubtful; see the notes after them.", "values": {"sites": {"Mn": {"Vzz_1e21_V_per_m2": 0.48, "asymmetry": 0.0, "Vzz_axis": "along c", "isotope": "55Mn", "quadrupole_coupling_size_MHz": 3.8, "highest_NQR_line_MHz": 1.14}, "Ni1": {"Vzz_1e21_V_per_m2": 2.03, "asymmetry": 0.0, "isotope": "61Ni", "quadrupole_coupling_size_MHz": 7.93, "highest_NQR_line_MHz": 3.97}, "Ni2": {"Vzz_1e21_V_per_m2": -4.1, "asymmetry": 0.06, "isotope": "61Ni", "quadrupole_coupling_size_MHz": 16.1, "highest_NQR_line_MHz": 8.04}, "Ni3": {"Vzz_1e21_V_per_m2": -3.78, "asymmetry": 0.0, "isotope": "61Ni", "quadrupole_coupling_size_MHz": 14.8, "highest_NQR_line_MHz": 7.4}, "Ni4": {"Vzz_1e21_V_per_m2": -0.89, "asymmetry": 0.45, "isotope": "61Ni", "quadrupole_coupling_size_MHz": 3.47, "highest_NQR_line_MHz": 1.79}, "Ge": {"Vzz_1e21_V_per_m2": null}}}, "structure": {"cell": {"a": 3.543, "c": 10.612}, "sites": [["Mn", "1a", 0, 0, 0], ["Ni", "1c", 0.5, 0.5, 0], ["Ni", "2e", 0, 0.5, 0.5], ["Ni", "2h", 0.5, 0.5, 0.3353], ["Ni", "4i", 0, 0.5, 0.1676], ["Ge", "2g", 0, 0, 0.3317]], "relaxed_in": "r²SCAN", "starting_structure": "a calculated one from the Alexandria database"}, "ground_state": {"method": "r²SCAN", "program": "our DFT code", "energy_above_hull_meV_per_atom": 14, "magnetic_order": "ferromagnetic", "kind_of_order_is_decided_in_this_method": false}, "notes_on_the_results": {"notes": ["In 10²¹ V/m², Vzz comes out as +0.11 (asymmetry 0.00) at Ge. That isn't given as a value, since it changes much with the k-points.", "At Mn, a coarser mesh of k-points changes the gradient by 7%.", "By Löwdin's projections, Mn's d orbitals hold 5.68 electrons, and dxy + dx²−y² − (dxz + dyz)/2 − dz² is +0.01, with z along the axis of Vzz. These counts move charge from anions to cations, so they compare only between sites with like neighbours, and to about 0.03 electron. A positive imbalance makes Vzz more positive, but uneven p orbitals, which aren't counted, often outweigh it.", "At Ni1, Ni2, Ni3 and Ni4, a coarser mesh of k-points may change the gradient by up to a quarter, or by 0.04 × 10²¹ V/m² where it is small.", "The remaining notes are on the crystal's structure and ground state.", "The magnetic order is undecided, since the lowest states are too close to rank with confidence."]}, "run_times": {"this_property": ["Our DFT code, r²SCAN single point with electric field gradients, 2 runs (12 atoms, spin-polarised): 40 s (726 k-points) and 66 s (1,352 k-points) on 16 vCPUs (AMD EPYC).", "Our DFT code, r²SCAN single point (12 atoms, 784 k-points, spin-polarised): 74 s on 16 vCPUs (AMD EPYC).", "Together these used 48 vCPU-minutes."]}}